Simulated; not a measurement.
{"formula": "La2ZnRhO6", "space_group": "P2_1/c", "property": "vacancy", "of": {"defect": "Zn vacancy", "charge": 0}, "method": {"name": "r²SCAN supercell, relaxed in a fixed cell", "program": "dft", "known_error": "In 25 pure metals the vacancy's energy was 0.3 eV from the measured one on average and up to 1.1 eV off, and five vacancies other than O's in compounds with a gap were 0.2 to 1.1 eV too low; no alloy or metallic compound was checked, and of magnetic compounds only two oxides, whose O vacancies were 0.3 and 0.9 eV too high."}, "notes": ["It is in a ferromagnetic supercell of 80 atoms that repeats every 11.2 Å.", "In the compound the chemical potential of Zn is at most its element's, and wherever it is lower, the vacancy costs less by as much.", "This functional tends to spread electrons and holes that may really be localised, with a distortion and a deep level, and no starting structure was made to localise a single one.", "Only the neutral defect was calculated, though in a crystal with a gap a charged one may cost less.", "The remaining notes are on the crystal's structure and ground state.", "r²SCAN can choose the wrong magnetic order, or give one to a crystal that really has none."], "caution": "The crystal's structure or ground state is in some doubt; see the notes after the results.", "structure": {"cell": {"a": 5.586, "b": 5.672, "c": 9.612, "beta": 125.11}, "sites": [["La", "4e", 0.2369, 0.0471, 0.7486], ["Zn", "2a", 0, 0, 0], ["Rh", "2d", 0.5, 0, 0.5], ["O", "4e", 0.1604, 0.2066, 0.4527], ["O", "4e", 0.2572, 0.7153, 0.4559], ["O", "4e", 0.3394, 0.0186, 0.2549]], "relaxed_in": "r²SCAN", "starting_structure": "a measured one from the Crystallography Open Database"}, "values": {"formation_energy_with_its_atom_put_in_its_element_eV": 3.6, "the_same_with_no_atom_moved_eV": 4.67, "element_as": "hcp Zn (space group P6_3/mmc)", "change_of_net_moment_muB": 2.0}, "ground_state": {"method": "r²SCAN", "program": "dft", "energy_above_hull_meV_per_atom": 0, "magnetic_order": "ferromagnetic", "kind_of_order_is_decided_in_this_method": false}, "notes_on_the_results": {"notes": ["Relaxing moves the nearest atoms: 6 O by 0.10 Å outwards on average.", "The crystal's gap in r²SCAN is 0.07 eV, and the vacancy leaves 0.5 electrons in the conduction band or near it, and 1.5 holes in the valence band or near it. In so small a cell, the vacancy's energy can lie 0.5 eV from a lone one's.", "A learned potential (PET-OMat) gave DFT its first guess, and found no other low minimum by pushing the atoms around this vacancy. Four further starting structures for DFT had a new bond between two of the vacancy's anions. Those gave no clearly lower form. Also relaxed: the same site from a starting structure with bonded anions, 2.48 eV higher (its largest move is O's 1.18 Å, its shortest new contact is O–O at 1.47 Å and its highest filled level lies about 0.0 eV above the valence band); the same site from a starting structure with bonded anions, 2.65 eV higher (its largest move is O's 1.09 Å, its shortest new contact is O–O at 1.49 Å and its highest filled level lies about 0.1 eV above the valence band); the same site from a starting structure with bonded anions, 2.68 eV higher (its largest move is O's 1.16 Å, its shortest new contact is O–O at 1.48 Å and its highest filled level lies about 0.1 eV above the valence band).", "The remaining notes are on the crystal's structure and ground state.", "The magnetic order is undecided, since the lowest states are too close to rank with confidence.", "The gap depends on the order: in r²SCAN and on the same k-points, another state, with opposed spins and no net moment, has a gap of 0.30 eV.", "Without a U, the gap in r²SCAN of a compound with moments on an open d shell can be several times too narrow.", "The ground state leaves out spin–orbit coupling, which is strong on Rh, and can change or remove the moments, and with them the order and any gap."]}, "run_times": {"this_property": ["The learned potential PET-OMat, relaxations of a supercell with a vacancy (79 atoms, 1 defect position): 32 s on 16 vCPUs (Intel Xeon).", "r²SCAN relaxation in a fixed cell, 6 runs (16 k-points, spin-polarised): from 2.0 min (80 atoms, 5 steps) to 7.9 min (79 atoms, 11 steps) on 16 vCPUs, summing to 27 min.", "r²SCAN single point, 4 runs (spin-polarised): from 13 s (20 atoms, 64 k-points) to 4.2 min (79 atoms, 144 k-points) on 16 vCPUs (AMD EPYC), summing to 6.5 min.", "Together these used 9.1 vCPU-hours.", "Its runs, timed or not, include those on the perfect crystal, but not any shared ones behind its element's energy."]}}